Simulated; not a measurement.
{"title": "Diffusion of Ge through Ti₅Si₃, by Ti vacancies", "series": ["Ge in silicides, on a metal's site", "Guests in Ti₅Si₃, on the Ti site"], "method": "Plane-wave PAW DFT in our DFT code, in a neutral periodic cell of the ideal crystal, of fixed size, at 0 K, with no zero-point energy or spin–orbit coupling. The learned potential PET-OMat-S 1.0 proposed starting structures, and gives none of the values. r²SCAN relaxed them with quicker settings: a 2×2×2 k-mesh, a smearing of 0.2 eV, coarser grids, larger cores for a host's late metals, and plane waves that fade out around 390 eV. r²SCAN's energies are single points at those structures, on a 5×5×5 mesh (interpolated from a coarser one) with that cutoff at 390 eV and a search for lower electronic and magnetic states, and are extrapolated from a smearing of 0.1 eV to none. PBEsol, RPBE and optB86b-vdW gave single points on the coarse mesh, with spin only where r²SCAN has moments and with those structures stretched to each one's own lattice, and take r²SCAN's correction for the mesh.", "search": "The potential found 29 forms and tried 112 paths between them. r²SCAN then made 25 relaxations, screened the saddles that could matter by single points, and made 18 climbing-image elastic bands, from bent starts. No saddle's vibrations were calculated. The search allows one vacancy, within 5.7 Å of the guest, and at most one host atom on a wrong site, so it leaves out clusters of vacancies. This is diffusion through the perfect lattice, while in a real film grain boundaries are often much faster.", "definitions": "The migration barrier is the highest saddle of the lowest path found on which the guest can travel without end, over the defect's lowest form. The pair has to travel as a whole, so the vacancy must also get round the guest, or leave it and come back. A binding energy is positive where the two attract. The activation energies are the highest saddle over the lone guest on its site, with and without the cost of making the vacancy, and hold at low temperature while few guests are paired. But where a vacancy costs less than the binding energy, most guests on these sites are paired in equilibrium, so the one with equilibrium vacancies counts from the pair, and equals the migration barrier. Clusters aren't allowed for. A guest that prefers another sort of site has to pay that difference too. A removed host atom goes to a reservoir at either of two limits. Each is where the host meets that pure element (hexagonal close-packed Ti; diamond-cubic Si) or, if that comes first, where the other element's vacancies cost nothing. Each method has its own limits, which are named as in r²SCAN. These are outer bounds, which ignore antisites, the host's other compounds and any that the guest would form. A relaxation volume is by how much the defect would swell the crystal at a fixed shape (which the bulk modulus also assumes), and directions are on the conventional cell's three axes.", "known_errors": "Against measurements, the main method's activation energies with equilibrium vacancies, taken at a pure element's chemical potential or midway between the two and not at these records' narrower limits, were 51% off on average (2.25 eV, and at worst 101% too high, for Mo in MoSi₂) for 10 cases in TiC, ZrC, NbC, NiAl, MoSi₂, TiSi₂, CoSi₂ and TiN, and 9 were too high. That misses our mark for the values. The other functionals erred alike. The cell's size and the search's limits explain a part. The rest, which wasn't tested, is probably that real samples are off stoichiometry, and diffuse by clusters of defects or along boundaries. So diffusion in a real film may be many decades faster. The barrier wasn't checked apart from the other terms. In tests, a final mesh 1.6 times as dense moved 9 barriers by 0.01 eV on average (0.4% of their size, and 0.03 eV at most), and 21 vacancies' formation energies by 0.03 eV on average (1.4% of their size, and 0.13 eV at most). Cells of twice the size moved 14 barriers by 0.09 eV on average (3.0% of their size, and 0.39 eV at most), and 12 vacancies' formation energies by 0.07 eV on average (2.3% of their size, and 0.29 eV at most). VASP in our DFT code's place moved 7 barriers by 0.01 eV on average (0.3% of their size, and 0.02 eV at most), and 4 vacancies' formation energies by 0.01 eV on average (0.3% of their size, and 0.02 eV at most). The search can miss a lower path or form. Of 53 routes that a test searched again, twice as hard and with other potentials, 4 ended with a saddle or a resting form over 0.1 eV lower, and 2 with one that much higher, by up to 23% of the barrier. Binding energies are less sure in proportion. The denser mesh moved 7 of them by 0.03 eV on average (9% of their size, and 0.06 eV at most), and the larger cells moved 10 by 0.04 eV (10%, and 0.14 eV at most).", "doubts": ["Some of these results are doubtful; see the notes after them."], "host": {"name": "Ti₅Si₃", "structure": "Mn₅Si₃ type", "space_group": "P6_3/mcm (193)", "r²SCAN lattice constants, Å": [7.444, 7.444, 5.113], "r²SCAN bulk modulus, GPa": 148, "supercell": "144 sites, at least 12.89 Å from their images", "formation energy, eV per atom": {"r²SCAN": -0.81, "PBEsol": -0.84, "RPBE": -0.75, "optB86b-vdW": -0.78}, "r²SCAN chemical potentials, in eV from the pure elements'": {"Ti-rich": {"Ti": 0.0, "Si": -2.17}, "Si-rich": {"Ti": -1.3, "Si": 0.0}}}, "values": {"migration barrier, eV": {"r²SCAN": 2.45, "PBEsol": 2.49, "RPBE": 2.22, "optB86b-vdW": 2.37}, "vacancy's formation energy, eV": {"against pure Ti": {"r²SCAN": 2.87, "PBEsol": 3.0, "RPBE": 2.67, "optB86b-vdW": 2.82}, "Ti-rich": {"r²SCAN": 2.87, "PBEsol": 3.0, "RPBE": 2.67, "optB86b-vdW": 2.82}, "Si-rich": {"r²SCAN": 1.56, "PBEsol": 1.66, "RPBE": 1.47, "optB86b-vdW": 1.58}}, "activation energy with equilibrium vacancies, eV": {"Ti-rich": {"r²SCAN": 4.97, "PBEsol": 5.12, "RPBE": 4.65, "optB86b-vdW": 4.85}, "Si-rich": {"r²SCAN": 3.67, "PBEsol": 3.78, "RPBE": 3.45, "optB86b-vdW": 3.61}}, "directions": "That barrier is for travel along [0 0 1] or any equivalent. A vacancy that goes further than 5.7 Å from the guest wasn't tried, and might open more directions at that barrier.", "migration barrier in all three dimensions (an upper bound), eV": {"r²SCAN": 2.7, "PBEsol": 2.74, "RPBE": 2.5, "optB86b-vdW": 2.65}}, "rates": {"about": "Each is log₁₀ of a rate in s⁻¹, as ν exp(−E/kT) with that functional's energy. ν is 4.3 THz, the frequency in a sine-shaped well of the limiting hop's r²SCAN height, length and mass. That leaves out the entropy and the number of equivalent hops, which can add two or more decades, and an error of 0.1 eV is 0.75 decades at 400 °C.", "one pair's passages over the highest saddle": {"100 °C": {"r²SCAN": -20.4, "PBEsol": -21.0, "RPBE": -17.4, "optB86b-vdW": -19.4}, "400 °C": {"r²SCAN": -5.7, "PBEsol": -6.0, "RPBE": -4.0, "optB86b-vdW": -5.1}, "800 °C": {"r²SCAN": 1.1, "PBEsol": 0.9, "RPBE": 2.2, "optB86b-vdW": 1.5}}}, "the lowest form, in r²SCAN": {"form": "The guest is on a site of Si, 0.07 Å from its centre. Empty or shared site: Ti (2.6 Å from the guest). An atom of Si (2.6 Å from the guest) stands on a site of Ti.", "guest's nearest atoms' distances, Å": {"Si": [2.58, 2.95, 3.09], "Ti": [2.59, 2.6, 2.64, 2.66, 2.69, 2.75, 2.83]}, "guest's moment, μB": 0.0, "relaxation volume, Å³": -8.8, "atoms around the guest (x y z from it, Å)": "Si -2.31 0.38 -1.09; Ti -0.36 2.56 -0.08; Ti 2.44 0.92 -0.06; Ti 1.49 -1.79 1.23; Ti 1.47 -1.77 -1.34; Ti -1.30 -2.36 -0.07; Ti 0.58 0.92 2.53; Ti 0.58 0.90 -2.62; Si -0.77 -1.40 2.48; Si -0.74 -1.42 -2.65"}, "the highest saddle, in r²SCAN": {"on a hop in which": "an atom of Ti moves 3.19 Å", "that atom's nearest atoms' distances, Å": {"Si": [2.54, 2.54, 3.22, 3.22], "Ti": [2.73, 2.73, 3.26, 3.27], "Ge": [3.05]}, "guest's nearest atoms' distances, Å": {"Ti": [2.48, 2.48, 3.05, 3.11, 3.11, 3.17, 3.17], "Si": [2.68, 2.68, 2.69, 2.69, 2.83, 2.83]}, "guest's moment, μB": 0.01, "relaxation volume, Å³": 1.8, "atoms around the guest (x y z from it, Å)": "Ti -0.04 0.08 2.48; Ti -0.09 0.00 -2.48; Si 1.45 -1.79 1.36; Si 2.28 -0.36 -1.36; Si -1.48 -1.85 -1.25; Si 0.87 2.21 1.25; Si -0.74 2.26 -1.53; Si -2.33 -0.48 1.53; Ti -2.64 1.53 0.00; Ti 0.93 -2.69 -1.26; Ti 2.79 0.54 1.26; Ti -0.95 -2.73 1.30; Ti 1.89 2.20 -1.30"}, "path": {"about": "Energies here are r²SCAN's with the quicker settings, over form A, which is the lowest with the final ones. These hops can be repeated without end, and each round advances the guest by 2.56 Å along [0 0 1] on average.", "forms": {"A": {"energy, eV": 0.0, "form": "The guest is on a site of Si, 0.07 Å from its centre. Empty or shared site: Ti (2.6 Å from the guest). An atom of Si (2.6 Å from the guest) stands on a site of Ti."}, "B": {"form": "The guest is on a site of Si, 0.13 Å from its centre. Empty or shared site: Ti (2.4 Å from the guest). An atom of Si (2.7 Å from the guest) stands on a site of Ti."}, "C": {"energy, eV": 1.45, "form": "The guest is on a site of Ti, 0.45 Å from its centre. Empty or shared site: Si (2.5 Å from the guest). An atom of Si (3.6 Å from the guest) stands on a site of Ti."}, "D": {"energy, eV": 0.39, "form": "The guest is on a site of Ti, 0.28 Å from its centre. Empty site: Ti (3.3 Å from the guest)."}, "E": {"energy, eV": 0.71, "form": "The guest is on a site of Ti, 0.03 Å from its centre. Empty site: Ti (3.1 Å from the guest)."}}, "hops": [{"from": "B", "to": "C", "in which": "the guest moves 2.37 Å", "top, eV": 1.62}, {"from": "C", "to": "D", "in which": "an atom of Si moves 2.63 Å", "top, eV": 1.84}, {"from": "D", "to": "E", "in which": "the guest moves 3.19 Å", "top, eV": null, "note": "Its top wasn't converged in DFT, but was judged to lie below the highest."}, {"from": "E", "to": "E", "in which": "an atom of Ti moves 3.19 Å", "top, eV": 2.54}, {"from": "E", "to": "D", "in which": "the guest moves 3.19 Å", "top, eV": null, "note": "Its top wasn't converged in DFT, but was judged to lie below the highest."}, {"from": "D", "to": "D", "in which": "an atom of Ti moves 2.26 Å", "top, eV": 1.73}, {"from": "D", "to": "C", "in which": "an atom of Si moves 2.63 Å", "top, eV": 1.84}, {"from": "C", "to": "B", "in which": "the guest moves 2.37 Å", "top, eV": 1.62}]}, "notes_on_the_results": {"doubts": ["A host atom's hop limits the path, and atoms can take wrong sites well under its top. Cycles with two host atoms on wrong sites weren't tried, so the barrier is an upper bound.", "The host's atoms are arranged otherwise in the lowest pair than round the lone vacancy. The other methods take r²SCAN's choice for each, which may itself make their binding energies differ."]}, "run_times": ["r²SCAN relaxation of the perfect supercell, in our DFT code (144 atoms): 132 s on 16 vCPUs (AMD EPYC).", "r²SCAN single points at the full cutoff, on the fine mesh with a search for lower electronic states, and on the coarse mesh, in our DFT code, 9 runs (143 to 144 atoms): 1,320 to 6,008 s each on 32 vCPUs (AMD EPYC, Intel Xeon).", "single points in PBEsol, RPBE, optB86b-vdW, in our DFT code, 4 runs (143 to 144 atoms): 211 to 8,051 s each on 8 vCPUs (AMD EPYC).", "relaxations of a reference crystal or molecule in each functional, in our DFT code, 8 runs (2 to 16 atoms): 5 to 34 s each on 8 vCPUs (AMD EPYC).", "a search for forms and paths with the learned potential PET-OMat-S 1.0, which only proposes structures (143 atoms): 729 s on 8 vCPUs (AMD EPYC).", "a stretch of the search for the lowest path, which is many r²SCAN relaxations and elastic bands, in our DFT code, 8 runs (143 atoms): 4 to 3,846 s each on 16 vCPUs (AMD EPYC, Intel Xeon).", "a search for single sites' forms with the learned potential PET-OMat-S 1.0, which only proposes structures, 2 runs (143 to 144 atoms): 146 to 348 s each on 4 vCPUs (AMD EPYC, Intel Xeon).", "r²SCAN relaxations of one site, in our DFT code, 2 runs (143 to 144 atoms): 645 to 1,267 s each on 8 vCPUs (AMD EPYC, Intel Xeon)."]}